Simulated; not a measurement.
{"formula": "BaCa2(AsO4)2", "space_group": "R-3", "property": "band gap under pressure", "method": {"name": "r²SCAN, from cells of slightly less and more volume with the shape and atoms relaxed, at 0 K", "program": "dft", "known_error": "In our tests of r²SCAN on nine mostly stiff crystals without moments, the gap's dE/d ln V was on average 1.0 eV from the measured one and its dE/dP 7 meV per GPa, though a soft crystal's error per GPa can be many times that."}, "notes": ["The remaining notes are on the crystal's structure and ground state.", "The gap in r²SCAN is typically 20 to 30% too narrow, by our tests."], "caution": "Some of these results are doubtful; see the notes after them.", "values": {"gap_slope_with_pressure_meV_per_GPa": 62.0, "gap_slope_with_log_volume_eV": -5.46, "least_direct_gap_slope_with_log_volume_eV": null, "hydrostatic_bulk_modulus_GPa": 88.1}, "structure": {"cell": {"a": 5.529, "c": 19.916}, "sites": [["Ba", "3a", 0, 0, 0], ["Ca", "6c", 0, 0, 0.2009], ["As", "6c", 0, 0, 0.4111], ["O", "6c", 0, 0, 0.3266], ["O", "18f", 0.0118, 0.4243, 0.227]], "relaxed_in": "r²SCAN", "starting_structure": "a calculated one, made by putting other elements into a structure from the Materials Project or the Crystallography Open Database and relaxing it with the learned potential PET-OMat"}, "ground_state": {"method": "r²SCAN", "program": "dft", "energy_above_hull_meV_per_atom": 19, "band_gap_eV": 4.84, "magnetic_order": "none"}, "notes_on_the_results": {"notes": ["With 2% less and more volume (steps of 0.02 in ln V), and the shape and atoms relaxed, the pressure changes by +1.86 and −1.66 GPa, which is a bulk modulus of 88.1 GPa. Each 1% of volume changes a by 0.32% and c by 0.35%.", "The r²SCAN gap changes by +111 meV when squeezed and by −107 meV when stretched, so dE/d ln V is −5.46 eV and dE/dP is 62.0 meV per GPa.", "The least direct gap changes by +69 meV when squeezed and by −83 meV when stretched. Those make no single slope. The squeezed side alone gives a dE/d ln V of −3.47 eV and the stretched side −4.14, and neither counts as a result."]}, "run_times": {"this_property": ["r²SCAN relaxation in a fixed cell, 7 runs (13 atoms, 245 k-points): from 8 s (2 steps) to 14 s (5 steps) on 16 vCPUs (AMD EPYC), summing to 79 s.", "r²SCAN single point with band energies, 3 runs (13 atoms, bands at 25 k-points): from 10 s to 11 s (both of those: 4×4×4 k-mesh) on 4 vCPUs (AMD EPYC), summing to 32 s.", "Together these used 23 vCPU-minutes."]}}